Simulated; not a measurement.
{"formula": "Y2VO4(PO4)", "space_group": "I-4m2", "property": "surface energy and band edges", "of": {"face": "(1 1 0)", "terminations": ["2 O, with YP at 0.86 Å beneath it as cut", "2 O, with YV at 0.92 Å beneath it as cut"]}, "method": {"name": "r²SCAN on a slab, with HSE06 for the band edges that are marked so", "program": "dft", "known_error": "In our tests on ten faces, ionisation energies were on average 0.4 eV off in HSE06 and 0.8 in r²SCAN, and up to 1.1 and 1.7 too low (MgO), and seven faces' affinities 0.3 and 0.4 eV off on average, and up to 0.9 and 1.2; the surface energy is untested."}, "notes": ["The band edges are the crystal's own, and leave out the face's states in the gap, which either side may hold.", "The cut breaks 13.1 Y–O (2.26 to 2.37 Å) bonds per nm², for the two new faces together.", "The slab's two sides differ, so its energy and stress are their means, and any pair of numbers is in the order of the terminations.", "The slab is bare and stoichiometric. A learned potential (PET-OMat) chose its cut and starting positions, from which r²SCAN relaxed it, with its middle held. A reconstruction may have been missed.", "The remaining notes are on the crystal's structure and ground state.", "In our tests on thirteen oxides of pentavalent V, the gap in r²SCAN was from 13% narrower than the measured one to 30% wider, and more often wider."], "values": {"mean_surface_energy_J_per_m2": 0.95, "ionisation_energy_eV": [7.88, 8.09], "electron_affinity_eV": [4.45, 4.66], "ionisation_energy_hse06_eV": [8.71, 8.9], "electron_affinity_hse06_eV": [4.04, 4.22], "filled_surface_states_above_valence_top_eV": 0.5, "mean_tensile_surface_stress_averaged_over_directions_N_per_m": 1.8, "outer_atoms_move_out_from_slab_middle_A": [{"O": -0.02}, {"O": 0.08}]}, "structure": {"cell": {"a": 7.03, "c": 6.154}, "sites": [["Y", "2a", 0, 0, 0], ["Y", "2c", 0, 0.5, 0.25], ["V", "2b", 0, 0, 0.5], ["P", "2d", 0, 0.5, 0.75], ["O", "8i", 0.1846, 0, 0.6786], ["O", "8i", 0.3275, 0, 0.0938]], "relaxed_in": "r²SCAN", "starting_structure": "a calculated one, made by putting other elements into a structure from the Materials Project or the Crystallography Open Database and relaxing it with the learned potential PET-OMat", "slab": {"atoms": 60, "thickness_A": 24.9, "surface_cell": {"a": 5.85, "b": 5.85, "gamma": 116.5}}}, "ground_state": {"method": "r²SCAN", "program": "dft", "energy_above_hull_meV_per_atom": 6, "magnetic_order": "none"}, "run_times": {"this_property": ["The learned potential PET-OMat, first guess at the structure, which DFT may not use (12 atoms): 9 s on 4 vCPUs (AMD EPYC).", "The learned potential PET-OMat, screening and relaxations of candidate slabs, 3 runs (at most 128 atoms): from 3.5 min (1 face) to 7.0 min (13 faces) on 16 vCPUs, summing to 15 min.", "r²SCAN relaxation in a fixed cell (36 atoms, 9 k-points, cell with vacuum, 6 steps): 77 s on 4 vCPUs (Intel Xeon 6975P-C).", "r²SCAN single point, 3 runs: from 10 s (12 atoms, 88 k-points) to 47 s (36 atoms, 12 k-points, cell with vacuum) on 4 vCPUs, summing to 72 s.", "r²SCAN relaxation in a fixed cell, 5 runs (cell with vacuum): from 18 s (36 atoms, 9 k-points, 5 steps) to 60 s (96 atoms, 6 k-points, 5 steps) on 16 vCPUs (AMD EPYC), summing to 2.8 min.", "r²SCAN single point, 8 runs (cell with vacuum): from 17 s (36 atoms, 16 k-points) to 54 s (96 atoms, 8 k-points) on 16 vCPUs (AMD EPYC), summing to 4.2 min.", "r²SCAN single point, 3 runs: from 10 s (12 atoms, 80 k-points) to 29 s (36 atoms, 9 k-points, cell with vacuum) on 4 vCPUs (AMD EPYC), summing to 62 s.", "r²SCAN single point with band energies, 3 runs (cell with vacuum): from 39 s (60 atoms, 12 k-points, bands at 16 k-points) to 95 s (96 atoms, 8 k-points, bands at 17 k-points) on 16 vCPUs (AMD EPYC), summing to 3.2 min.", "r²SCAN single point with band energies, 2 runs (12 atoms, bands at 1 k-point): 6 s (32 k-points) and 6 s (45 k-points) on 4 vCPUs (AMD EPYC).", "HSE06 single point (12 atoms, 32 k-points): 12 s on 16 vCPUs (AMD EPYC).", "HSE06 single point, 3 runs (cell with vacuum): from 15 s (36 atoms, 4 k-points) to 86 s (60 atoms, 4 k-points) on 16 vCPUs (AMD EPYC), summing to 2.4 min.", "Together these used 7.7 vCPU-hours.", "These runs were for 3 cuts of its faces together."]}}